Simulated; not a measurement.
{"formula": "Pb2O3", "space_group": "Cmcm", "property": "relaxed structure and formation energy", "method": {"name": "r²SCAN+rVV10", "program": "dft", "known_error": "On layered crystals in our tests, it missed measured formation enthalpies by 0.08 eV per atom and volumes by 1.9% on average. Its competing phases and elements may have used any of our builds. Put on one zero, their energies agreed within 0.13 meV per atom in nine of ten, but about one magnetic run in fifty ended in another state."}, "notes": ["A learned potential took the relaxation's first steps, and DFT finished it. No distortion of lower symmetry was looked for, except any that an order of spins or orbitals brings, so the crystal may be unstable against one.", "The values with spin–orbit coupling rest on a further run, with no atom moved. All the others leave it out. In our tests on four compounds of Pb, formation energies lay 0.12 eV per atom below measured enthalpies on average without the coupling, and 0.03 below with it.", "The hull is built from a list of measured and predicted phases of these elements, in the same method. Most of those were relaxed by a learned potential and then loosely by DFT, which in a few left the potential's cell as it was.", "Without spin–orbit coupling, which lowers free atoms of Tl, Pb, Bi and Po, the cohesive energy is too high.", "A label such as Pb1 counts that element's sites, in the structure's order.", "The formation energy is relative to fcc Pb and O₂ molecules.", "The gap in r²SCAN+rVV10 is typically 20 to 30% too narrow, by our tests."], "caution": "Some of these results are doubtful; see the notes after them.", "structure": {"cell": {"a": 3.341, "b": 11.045, "c": 8.15}, "sites": [["Pb", "4a", 0, 0, 0], ["Pb", "4c", 0, 0.2707, 0.25], ["O", "4c", 0, 0.9247, 0.25], ["O", "8f", 0, 0.3729, 0.5358]], "relaxed_in": "r²SCAN+rVV10", "before_relaxation": {"source": "a calculated one from the Alexandria database", "space_group": "Cmcm", "cell": {"a": 3.401, "b": 11.363, "c": 8.306}, "sites": [["Pb", "4a", 0, 0, 0], ["Pb", "4c", 0, 0.2756, 0.25], ["O", "4c", 0, 0.9241, 0.25], ["O", "8f", 0, 0.3742, 0.534]]}}, "values": {"formation_energy_eV_per_atom": -1.137, "energy_above_hull_meV_per_atom": 16, "cohesive_energy_eV_per_atom": 4.09, "band_gap_eV": 1.27, "gap_is_direct": false, "least_direct_gap_eV": 1.4, "density_g_per_cm3": 10.21, "volume_Å3_per_atom": 15.04, "magnetic_order": "none", "formation_energy_with_spin_orbit_eV_per_atom": -1.028, "band_gap_with_spin_orbit_eV": 1.25, "least_direct_gap_with_spin_orbit_eV": 1.38, "dimensions_of_bonding": 3, "is_polar": false, "nearest_neighbours_Å": {"Pb–O": 2.2}, "neighbours": {"Pb1": "6 O at 2.20 Å [PbO₆ octahedron, angles 81 to 99°]", "Pb2": "8 O (2 at 2.38, 2 at 2.59 and 4 at 2.89 Å)", "O1": "4 Pb (2 at 2.20 and 2 at 2.38 Å)", "O2": "5 Pb (2 at 2.20, 1 at 2.59 and 2 at 2.89 Å, the nearest two 99° apart)"}, "shortest_distances_of_other_pairs_Å": {"Pb–Pb": 3.34}, "lowest_mixture_of_other_formulas": [{"formula": "Pb3O4", "space_group": "Pbam", "share_of_atoms": 0.7, "formation_energy_eV_per_atom": -1.199, "structure_is_from": "the Materials Project"}, {"formula": "PbO2", "space_group": "Pbcn", "share_of_atoms": 0.3, "formation_energy_eV_per_atom": -1.029, "structure_is_from": "the Materials Project"}], "energy_above_that_mixture_meV_per_atom": 11}, "measured": ["Measured on Pb2O3 (P21/c): density 10.05 g/cm³ (298 K).", "Measured on Pb2O3 (monoclinic, P21/c): density 9.95 g/cm³.", "Measured on Pb2O3 (P21/c): formation enthalpy -491.7 kJ/mol, or -1.019 eV/atom (298 K).", "Measured on Pb2O3 (P21/c): formation enthalpy -491.7 kJ/mol (298 K).", "Measured on Pb2O3 (P21/c): volume 15.28 Å³/atom (diffraction)."], "notes_on_the_results": {"notes": ["Through its 6 O, Pb1 shares edges with 8 Pb, and corners with 6 Pb (Pb–O–Pb 136 to 150°). Through its 8 O, Pb2 shares faces with 2 Pb, edges with 10 Pb, and corners with 4 Pb.", "The strongest bonds, judged by their lengths, form layers, but the longer bonds between those add up to enough for the network to count as three-dimensional. They wouldn't if all were about 0.1 Å longer, so calling it three-dimensional says little about how firmly the layers hold.", "The crystal lies 16 meV per atom above another structure of this formula, one from the Materials Project in space group P2_1/c. That structure has a formation energy of −1.153 eV per atom and 15.3 Å³ per atom, and is listed with 20 atoms in its primitive cell. On its own mesh of k-points, that structure's gap is 1.5 eV in r²SCAN+rVV10. The Materials Project or the COD lists a sample in that space group.", "No moments survive from a start with parallel spins.", "The band gap is indirect, from a point near k = (0.17, 0, 0) to the zone-boundary point k = (0, 1, 0). The least direct gap lies at the zone-boundary point k = (0, 1, 0). Here k is in the reciprocal axes of the conventional cell."]}, "run_times": {"relaxation_and_ground_state": ["The learned potential PET-MAD, first guess at the structure, which DFT may not use (10 atoms): 11 s on 4 vCPUs (Intel Xeon).", "r²SCAN+rVV10 single point, 2 runs (10 atoms): 5 s (48 k-points) and 8 s (81 k-points, spin-polarised) on 4 vCPUs (AMD EPYC).", "r²SCAN+rVV10 relaxation (10 atoms, 81 k-points, 9 steps): 14 s on 4 vCPUs (AMD EPYC).", "r²SCAN+rVV10 relaxation (10 atoms, 288 k-points, 2 steps): 6 s on 16 vCPUs (AMD EPYC).", "r²SCAN+rVV10 single point with band energies (10 atoms, 81 k-points, bands at 102 k-points): 5 s on 16 vCPUs (AMD EPYC).", "r²SCAN+rVV10 single point with band energies (10 atoms, 81 k-points, bands at 15 k-points): 8 s on 4 vCPUs (AMD EPYC).", "r²SCAN+rVV10+SOC single point with band energies (10 atoms, 48 k-points, bands at 13 k-points): 5 s on 16 vCPUs (AMD EPYC).", "Together these used 7.3 vCPU-minutes."]}}